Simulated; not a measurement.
{"formula": "Rb4AgAuP2", "space_group": "C2/m", "property": "effective masses", "method": {"name": "r²SCAN+rVV10 without spin–orbit coupling or phonons, as the bare bands' conductivity masses, averaged over each edge's carriers at 300 K", "program": "The DFT code and BoltzTraP2 26.3.1", "known_error": "In our tests against HSE06 with spin–orbit coupling, r²SCAN's mean masses were 8% off for the electrons of 12 semiconductors and 13% off for the holes of nine, which were mostly too light."}, "notes": ["A carrier's mass is the harmonic mean over directions.", "The distance to the next band is the least at one k-point, among the states within 0.1 eV of the edge.", "A density-of-states mass gives the effective density of states at 300 K, and can lie under the conductivity mass where a band isn't parabolic.", "Spin–orbit coupling on its heavy atoms can change the masses markedly.", "The remaining notes are on the crystal's structure and ground state.", "The gap in r²SCAN+rVV10 is typically 20 to 30% too narrow, by our tests."], "structure": {"cell": {"a": 7.737, "b": 10.207, "c": 6.114, "beta": 90.44}, "sites": [["Rb", "8j", 0.1426, 0.3294, 0.7475], ["Ag", "2a", 0, 0, 0], ["Au", "2c", 0, 0, 0.5], ["P", "4i", 0.2433, 0, 0.7479]], "relaxed_in": "r²SCAN+rVV10", "starting_structure": "a calculated one from the Open Quantum Materials Database"}, "values": {"electron_mass_mₑ": 0.37, "electron_masses_by_direction_mₑ": {"at 2° from the normal to the ab plane": 0.2, "along b": 0.59, "at 2° from a": 0.71}, "electron_density_of_states_mass_mₑ": 0.42, "effective_density_of_conduction_states_at_300_K_per_cm3": 6.8e+18, "conduction_bottom_at": "Γ", "distance_to_the_next_conduction_band_eV": 0.54, "hole_mass_mₑ": 2.6, "hole_masses_by_direction_mₑ": {"along a": 2.0, "along b": 2.5, "along c": 4.0}, "hole_density_of_states_mass_mₑ": 2.3, "effective_density_of_valence_states_at_300_K_per_cm3": 8.7e+19, "valence_top_at": "Γ", "distance_to_the_next_valence_band_eV": 0.43}, "ground_state": {"method": "r²SCAN+rVV10", "program": "dft", "energy_above_hull_meV_per_atom": 0, "magnetic_order": "none"}, "run_times": {"this_property": ["r²SCAN+rVV10 single point with band energies, 5 runs (8 atoms, 36 k-points): from 4 s (bands at 72 k-points) to 17 s (bands at 320 k-points) on 16 vCPUs, summing to 47 s.", "r²SCAN+rVV10 single point with band energies (8 atoms, 36 k-points, bands at 68 k-points): 17 s on 4 vCPUs (Intel Xeon).", "BoltzTraP2, band interpolation and Boltzmann transport (8 atoms, 3 bands, 620 irreducible k-points): 24 s on 4 vCPUs (Intel Xeon).", "Together these used 15 vCPU-minutes."]}}